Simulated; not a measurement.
{"formula": "SrCaMgSbP", "space_group": "Cmc2_1", "property": "large polarons", "method": {"name": "r²SCAN+rVV10, by Fröhlich's model and Feynman's solution of it, from the band masses, the Born charges and the vibrations at Γ, with the response to a field in r²SCAN", "program": "dft", "known_error": "In our tests on six simple semiconductors and halides, the electrons' coupling lay within 20% of the value that follows from measurements in five (listed by Devreese, arXiv:cond-mat/0004497) and was half of it in CuCl (whose measured phonon we took from memory), and holes, edges of d or f bands and compounds of Pb, Bi or Po weren't tested."}, "notes": ["Spin–orbit coupling is left out. Where an edge is made of the levels of Sb, other than s levels, it can change that carrier's mass severalfold, and the other values change with the mass.", "Masses are in electron masses, at the polar phonons' energy from each band edge, and α is the Fröhlich coupling. The model leaves out short-range forces, which can trap a carrier whatever its α.", "Here k is in the reciprocal vectors of the cell that is given.", "The remaining notes are on the crystal's structure and ground state.", "The gap in r²SCAN+rVV10 is typically 20 to 30% too narrow, by our tests."], "caution": "Some of these results are doubtful; see the notes after them.", "values": {"electron_frohlich_coupling": 0.835, "electron_polaron_binding_meV": 24, "electron_polaron_mass_m_e": 0.41, "hole_frohlich_coupling": 1.09, "hole_polaron_binding_meV": 31, "hole_polaron_mass_m_e": 0.7, "mean_longitudinal_polar_phonon_meV": 28}, "structure": {"cell": {"a": 4.42, "b": 16.774, "c": 7.64}, "sites": [["Sr", "4a", 0, 0.2158, 0], ["Ca", "4a", 0, 0.0372, 0.3718], ["Mg", "4a", 0, 0.4034, 0.2028], ["Sb", "4a", 0, 0.4323, 0.5782], ["P", "4a", 0, 0.1656, 0.6154]], "relaxed_in": "r²SCAN+rVV10", "starting_structure": "a calculated one from the Open Quantum Materials Database"}, "ground_state": {"method": "r²SCAN+rVV10", "program": "dft", "energy_above_hull_meV_per_atom": 15, "magnetic_order": "none"}, "notes_on_the_results": {"notes": ["ε∞ is 7.92 and ε₀ is 14.2, and 1/ε∞ − 1/ε₀, as a mean over directions, is 0.0558. The longitudinal polar modes that screen most lie between 16 and 42 meV.", "Electrons, at the zone-boundary point k = (0, 1, 0): the conductivity mass is 0.34, and α uses ⟨√m⟩² = 0.43. Summed over the polar modes, α is 0.83, and with a mean phonon of 28 meV the length √(ħ/2mω) is 17.8 Å. The polaron is bound by 23.7 meV, and its mass is 0.41. With the band's anisotropy, the coupling is taken to add to the polaron's mass as α = 1.06 would in a round band. By direction and band, the masses run from about 0.15 to 1.0 or more, so one mass stands for them only roughly.", "Holes, at Γ: the conductivity mass is 0.53, and α uses ⟨√m⟩² = 0.72. Summed over the polar modes, α is 1.09, and with a mean phonon of 28 meV the length √(ħ/2mω) is 13.7 Å. The polaron is bound by 30.8 meV, and its mass is 0.70. With the band's anisotropy, the coupling is taken to add to the polaron's mass as α = 1.47 would in a round band. By direction and band, the masses run from about 0.22 to 2.0 or more, so one mass stands for them only roughly.", "With so narrow a calculated gap, ε∞ and a light band's mass can be far off, and the polarons' values with them."]}, "run_times": {"this_property": ["r²SCAN+rVV10 finite-difference Γ-point phonons with their ground state (10 atoms, 80 k-points): 89 s on 16 vCPUs (AMD EPYC).", "r²SCAN DFPT permittivity and Born charges with their ground state (10 atoms, 80 k-points, further k-points of its own for the field's response): 38 s on 16 vCPUs (AMD EPYC).", "r²SCAN+rVV10 single point with band energies, 2 runs (10 atoms, 45 k-points, bands at 56 k-points): 7 to 13 s each on 16 vCPUs (AMD EPYC).", "Together these used 39 vCPU-minutes."]}}